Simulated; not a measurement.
{"formula": "Li2ZrF6", "space_group": "P-31m", "property": "the optical frequencies, with the atoms that move in each", "method": {"name": "lattice dynamics at Γ, starting from the crystal as relaxed in r²SCAN+D4", "program": "our DFT code", "run_in": "r²SCAN+D4", "as_run": ["Our DFT code calculated the vibrations at Γ from displacements in r²SCAN+D4, for the relaxed crystal."], "in_general": "The harmonic frequencies at the zone centre of the primitive cell are calculated in the ground state's own method and magnetic order, for a metal or an insulator. They leave out the longitudinal shift, anharmonicity and the rest of the zone, so they can't show that a crystal is stable. Against 15 or more crystals' measurements, r²SCAN's and HSE06's highest frequency was typically 2 or 3% off, more if soft. Our DFT code gives the force constants, or VASP the forces on displaced atoms, from which our own scripts take them. The scripts impose the crystal's symmetry and the acoustic sum rule, and find the modes."}, "notes": ["Our DFT code calculated the vibrations at Γ from displacements in r²SCAN+D4, for the relaxed crystal."], "values": {"lowest_optical_vibration_at_Γ_in_cm⁻¹": 165, "highest_vibration_at_Γ_without_the_longitudinal_shift_in_cm⁻¹": 581}, "structure": {"cell": {"a": 4.938, "c": 4.633}, "sites": [["Li", "2c", "1/3", "2/3", 0], ["Zr", "1b", 0, 0, 0.5], ["F", "6k", 0.3311, 0, 0.2429]], "relaxed_in": "r²SCAN+D4", "starting_structure": "a measured one from the Crystallography Open Database"}, "notes_on_the_results": {"notes": ["Optical vibrations at Γ in cm⁻¹, each with the element that has the largest share of its kinetic energy: 165 (69% F), 170 (×2, 100% F), 175 (×2, 76% F), 211 (88% F), 241 (×2, 91% F), 251 (×2, 100% F), 274 (100% F), 293 (88% Li), 300 (100% F), 327 (×2, 91% Li), 349 (75% Li), 397 (×2, 89% Li), 453 (×2, 72% F), 484 (×2, 89% F), 496 (53% F), 581 (100% F). In a polar crystal these are the transverse frequencies.", "Each element's frequency in cm⁻¹, if one of its atoms moved in every primitive cell, all in step, with the other atoms held, as a root mean square over sites and directions: Li 353, Zr 265 and F 320. The root mean square of all the frequencies at Γ, with the three acoustic ones as zero, is 322 cm⁻¹."]}, "run_times": {"this_calculation": ["Our DFT code, r²SCAN+D4 finite-difference Γ-point phonons with their ground state (9 atoms, 5×5×5 k-mesh): 27 s on 16 vCPUs (Intel Xeon)."]}}